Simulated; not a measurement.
{"formula": "CdCl2", "space_group": "R-3m", "property": "the optical frequencies, with the atoms that move in each", "method": {"name": "lattice dynamics at Γ, starting from the crystal as relaxed in B3LYP", "program": "our DFT code", "run_in": "B3LYP", "as_run": ["Our DFT code calculated the vibrations at Γ by perturbation theory in B3LYP, for the relaxed crystal."], "in_general": "The harmonic frequencies at the zone centre of the primitive cell are calculated in the ground state's own method and magnetic order, for a metal or an insulator. They leave out the longitudinal shift, anharmonicity and the rest of the zone, so they can't show that a crystal is stable. Against 15 or more crystals' measurements, r²SCAN's and HSE06's highest frequency was typically 2 or 3% off, more if soft. Our DFT code gives the force constants, or VASP the forces on displaced atoms, from which our own scripts take them. The scripts impose the crystal's symmetry and the acoustic sum rule, and find the modes."}, "notes": ["Our DFT code calculated the vibrations at Γ by perturbation theory in B3LYP, for the relaxed crystal."], "caution": "Some of these results are doubtful; see the notes after them.", "values": {"lowest_optical_vibration_at_Γ_in_cm⁻¹": 115, "highest_vibration_at_Γ_without_the_longitudinal_shift_in_cm⁻¹": 209}, "structure": {"cell": {"a": 3.953, "c": 26.648}, "sites": [["Cd", "3a", 0, 0, 0], ["Cl", "6c", 0, 0, 0.28]], "relaxed_in": "B3LYP", "starting_structure": "a measured one from the Crystallography Open Database"}, "notes_on_the_results": {"notes": ["Optical vibrations at Γ in cm⁻¹, each with the element that has the largest share of its kinetic energy: 115 (×2, 100% Cl), 134 (×2, 61% Cl), 208 (100% Cl), 209 (61% Cl). In a polar crystal these are the transverse frequencies.", "Each element's frequency in cm⁻¹, if one of its atoms moved in every primitive cell, all in step, with the other atoms held, as a root mean square over sites and directions: Cd 101 and Cl 141. That leaves out the forces between an atom and its own copies, the nearest 4.0 Å away, so an atom that moved alone could be far faster. The root mean square of all the frequencies at Γ, with the three acoustic ones as zero, is 129 cm⁻¹."], "on_the_method": {"caveats": ["Its layers, chains or molecules are all but unbound in this functional, so its volume probably depends on where the relaxation stopped."]}}, "run_times": {"this_calculation": ["Our DFT code, B3LYP DFPT Γ-point phonons with their ground state (3 atoms, 100 k-points): 6.0 min on 16 vCPUs (AMD EPYC)."]}}